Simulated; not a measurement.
{"formula": "BaMg2N2", "space_group": "I4/mmm", "property": "spin–orbit splittings at the band edges", "method": {"name": "r²SCAN with spin–orbit coupling", "program": "dft", "known_error": "In our tests on 11 semiconductors with no atom heavier than tellurium, r²SCAN's split-off energies were typically 5% under the measured ones (in Carrier and Wei, arXiv:cond-mat/0403409), while its gaps are usually too narrow, and its spin splittings have had only one test against measurement (Sakano et al., arXiv:1205.3005)."}, "notes": ["The bands, and so the gap, were made self-consistent with spin–orbit coupling, with no atom moved.", "The crystal has an inversion, which with time reversal keeps every level twofold, so no band's spins are split.", "Coordinates of k are in the reciprocal axes of the conventional cell.", "The remaining notes are on the crystal's structure and ground state.", "The gap in r²SCAN is typically 20 to 30% too narrow, by our tests."], "caution": "The crystal's structure or ground state is in some doubt; see the notes after the results.", "structure": {"cell": {"a": 3.701, "c": 11.538}, "sites": [["Ba", "2a", 0, 0, 0], ["Mg", "4d", 0, 0.5, 0.25], ["N", "4e", 0, 0, 0.3385]], "relaxed_in": "r²SCAN", "starting_structure": "a calculated one from the Alexandria database"}, "values": {"r²SCAN_gap_without_the_coupling_eV": 1.77, "r²SCAN_gap_with_the_coupling_eV": 1.77, "valence_top_at": "near k = (0.28, 0.27, 0.01)", "conduction_bottom_at": "zone-boundary point k = (0, 0, 1)", "valence_spin_splitting_meV": 0, "valence_spin_splitting_coefficient_α_eV_Å": 0, "conduction_spin_splitting_meV": 0, "conduction_spin_splitting_coefficient_α_eV_Å": 0}, "ground_state": {"method": "r²SCAN", "program": "dft", "energy_above_hull_meV_per_atom": 59, "magnetic_order": "none"}, "notes_on_the_results": {"notes": ["Without the coupling, neither edge is a threefold level that lies clear of the other bands, so no split-off energy is given.", "The remaining notes are on the crystal's structure and ground state.", "The crystal's relaxation moved far from the starting structure.", "The crystal's relaxation began in space group C2/m with 5 atoms in the primitive cell, and ended within 0.03 Å of the higher symmetry of space group I4/mmm."]}, "run_times": {"this_property": ["r²SCAN+SOC single point with band energies (5 atoms, 120 k-points, with a search for the band edges over many further k-points): 10 s on 16 vCPUs (AMD EPYC)."]}}